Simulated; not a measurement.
{"formula": "Ag2HgGeS4", "space_group": "Pc", "property": "Seebeck coefficient against doping and temperature", "of": {"carriers": "electrons"}, "method": {"name": "Boltzmann equation at a constant relaxation time, on r²SCAN's bands with spin–orbit coupling", "program": "The DFT code and BoltzTraP2 26.3.1", "known_error": "In our tests on 18 doped crystals with gaps under 1 eV in r²SCAN, it missed 76 measured coefficients by 24 μV/K in the median, and nine in ten by under 100. Our checks add no k-points between the lines that a note describes, so a value can occasionally be off by several times what they show, above all where many bands cross near an edge, as in a supercell."}, "notes": ["Each mass is that of one parabolic band with as many electrons and the same conductivity or Seebeck coefficient. Those are of the electrons alone, and count the undoped crystal's own among them.", "The values without an axis are for grains of all orientations side by side. In so low a symmetry the axes are the conductivity's principal ones, which are found anew at each doping and temperature.", "While one sign of carrier conducts, the coefficient depends on how the relaxation time changes with energy, and not on its length. The second set of values has scattering in proportion to the density of states, which in doped crystals missed measurements by more, nearly always falling short, and sometimes had the wrong sign.", "The highest power factor is sought among the dopings of 10¹⁷ to 10²¹ per cm³ that give the coefficient the carriers' own sign, and leave the Fermi level within 0.5 eV of the gap.", "Doping only moves the Fermi level in the static crystal's bands, which is crude at 10²¹ per cm³. Phonon drag and polarons are left out, and whether the crystal can be so doped or so heated isn't calculated.", "The remaining notes are on the crystal's structure and ground state.", "r²SCAN puts Cu's and Ag's filled d levels too high, so such a compound's gap is typically 0.6 to 1.1 eV too narrow, and can close."], "caution": "Some of these results are doubtful; see the notes after them.", "structure": {"cell": {"a": 6.661, "b": 6.928, "c": 10.405, "beta": 129.46}, "sites": [["Ag", "2a", 0, 0.1512, 0], ["Ag", "2a", 0.2283, 0.317, 0.7537], ["Hg", "2a", 0.7211, 0.3116, 0.2383], ["Ge", "2a", 0.491, 0.1822, 0.4975], ["S", "2a", 0.1596, 0.1835, 0.5001], ["S", "2a", 0.3676, 0.3322, 0.267], ["S", "2a", 0.6081, 0.1179, 0.9922], ["S", "2a", 0.8278, 0.3295, 0.7285]], "relaxed_in": "r²SCAN", "starting_structure": "a calculated one from the Materials Project"}, "values": {"net_doping_per_cm3": [1e+18, 1e+19, 1e+20, 1e+21], "seebeck_coefficient_microvolt_per_K": {"300 K": [-242, -88, -26, null], "600 K": [-335, -157, -52, null], "900 K": [-384, -208, -78, null]}, "seebeck_coefficient_with_scattering_by_density_of_states_microvolt_per_K": {"300 K": [-191, -49, -4, null], "600 K": [-275, -100, -10, null], "900 K": [-323, -142, -19, null]}, "seebeck_coefficient_by_axis_microvolt_per_K": {"best conducting": {"300 K": [-242, -89, -26, null], "600 K": [-336, -158, -53, null], "900 K": [-385, -209, -78, null]}, "second": {"300 K": [-241, -88, -26, null], "600 K": [-335, -157, -52, null], "900 K": [-383, -208, -77, null]}, "third": {"300 K": [-242, -88, -26, null], "600 K": [-335, -157, -52, null], "900 K": [-384, -208, -77, null]}}, "conductivity_over_relaxation_time_1e18_per_ohm_m_s": {"300 K": [0.19, 1.7, 11, null], "600 K": [0.17, 1.5, 11, null], "900 K": [0.16, 1.4, 10, null]}, "conductivity_over_relaxation_time_by_axis_1e18_per_ohm_m_s": {"best conducting": {"300 K": [0.2, 1.8, 12, null], "600 K": [0.18, 1.7, 11, null], "900 K": [0.17, 1.5, 11, null]}, "second": {"300 K": [0.18, 1.6, 10, null], "600 K": [0.16, 1.5, 10, null], "900 K": [0.15, 1.4, 9.8, null]}, "third": {"300 K": [0.18, 1.6, 10, null], "600 K": [0.16, 1.5, 10, null], "900 K": [0.15, 1.3, 9.6, null]}}, "undoped_seebeck_coefficient_microvolt_per_K": {"600 K": -598, "900 K": -407}, "undoped_seebeck_coefficient_with_scattering_by_density_of_states_microvolt_per_K": {"600 K": -696, "900 K": -445}, "undoped_seebeck_coefficient_by_axis_microvolt_per_K": {"best conducting": {"600 K": -608, "900 K": -408}, "second": {"600 K": -591, "900 K": -404}, "third": {"600 K": -594, "900 K": -409}}, "undoped_conductivity_over_relaxation_time_1e18_per_ohm_m_s": {"600 K": 0.0013, "900 K": 0.04}, "undoped_conductivity_over_relaxation_time_by_axis_1e18_per_ohm_m_s": {"best conducting": {"600 K": 0.0014, "900 K": 0.043}, "second": {"600 K": 0.0013, "900 K": 0.039}, "third": {"600 K": 0.0012, "900 K": 0.038}}, "undoped_carriers_of_each_sign_per_cm3": {"600 K": 7000000000000000.0, "900 K": 2.5e+17}, "fermi_level_above_the_conduction_band_bottom_eV": {"300 K": [0.0, 0.11, 0.41, null], "600 K": [-0.07, 0.08, 0.4, null], "900 K": [-0.16, 0.04, 0.38, null]}, "conductivity_mass_in_electron_masses": {"300 K": [0.15, 0.17, 0.26, null], "600 K": [0.17, 0.18, 0.27, null], "900 K": [0.19, 0.2, 0.28, null]}, "seebeck_mass_in_electron_masses": {"300 K": [0.14, 0.14, 0.19, null], "600 K": [0.14, 0.15, 0.19, null], "900 K": [0.15, 0.16, 0.19, null]}, "highest_power_factor_over_relaxation_time_1e10_W_per_m_K2_s": {"300 K": 1.4, "600 K": 3.9, "900 K": 6.9}, "doping_at_that_power_factor_per_cm3": {"300 K": 4e+18, "600 K": 1e+19, "900 K": 3e+19}, "seebeck_coefficient_at_that_power_factor_microvolt_per_K": {"300 K": -136, "600 K": -135, "900 K": -136}, "gap_of_these_bands_eV": 0.85}, "ground_state": {"method": "r²SCAN", "program": "dft", "energy_above_hull_meV_per_atom": 0, "magnetic_order": "none"}, "notes_on_the_results": {"notes": ["The undoped crystal's own electrons and holes change the coefficient by 10 μV/K or more up to 10¹⁸ per cm³ at 900 K, and the second set's often at heavier doping and lower temperature too. Those values hang on the gap, and on giving electrons and holes the same relaxation time. r²SCAN usually makes a gap too narrow. HSE06 gives these bands a gap of 1.54 eV.", "The bands have a gap of 0.85 eV, against a gap of 0.87 eV without spin–orbit coupling.", "Within 0.3 eV of their bottom, the conduction bands have minima at Γ (one valley).", "The sums count the calculated bands' states within 1.2 eV of the band edges, with BoltzTraP2's limit on the Fermi function's argument (fd._FD_XMAX) set to 60. For the second set, our script finds the mean squared velocity at each energy in bins of 0.005 meV, on up to eight randomly shifted k-meshes.", "BoltzTraP2 interpolated the bands from 428 k-points that symmetry leaves distinct, and misses further points near the edges by about 2 meV. The crystal's lattice planes lie up to 8.0 Å apart, so each k-point near a band edge was put on a line of 16 across the zone, at right angles to those planes. As a check, the sums were repeated with lines of half as many, and with a Fourier series that is smoother from one line to the next, each time with other random shifts. That changes the given tables of Seebeck coefficients and conductivities by 3% or less, with a coefficient's size taken as at least 86 μV/K and at most 500.", "The undoped values hang on the gap, and the coefficient above all on the assumption that electrons and holes have the same relaxation time. At 600 K they hold only for a perfect crystal, since a real one's defects can outnumber so few carriers. At 300 K so few carriers cross the gap that they aren't given.", "A null Seebeck coefficient at one doping is where the Fermi level would lie over 0.5 eV beyond the gap, which wasn't calculated."]}, "run_times": {"this_property": ["r²SCAN+SOC single point with band energies, 6 runs (16 atoms, 54 k-points): from 39 s (bands at 5 k-points) to 8.0 min (bands at 169 k-points) on 16 vCPUs, summing to 18 min.", "BoltzTraP2, band interpolation and Boltzmann transport, 3 runs (16 atoms, 18 bands): from 25 s to 49 s (both of those: 428 irreducible k-points) on 4 vCPUs (AMD EPYC), summing to 1.9 min.", "BoltzTraP2, band interpolation and search for valleys (16 atoms, 18 bands, 96 irreducible k-points): 11 s on 4 vCPUs (AMD EPYC).", "Together these used 5.0 vCPU-hours."]}}